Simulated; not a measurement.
{"formula": "Zr7Co2Pt2", "space_group": "Imm2", "property": "relaxed structure and formation energy", "method": {"name": "r²SCAN", "program": "dft", "known_error": "On alloys and other crystals with few anions or none in our tests, it missed measured formation enthalpies by 0.05 eV per atom and volumes by 1.5% on average. Its competing phases and elements may have used any of our builds. Put on one zero, their energies agreed within 0.13 meV per atom in nine of ten, but about one magnetic run in fifty ended in another state."}, "notes": ["A learned potential took the relaxation's first steps, and DFT finished it. No distortion of lower symmetry was looked for, except any that an order of spins or orbitals brings, so the crystal may be unstable against one.", "The values with spin–orbit coupling rest on a further run, with no atom moved. All the others leave it out.", "The hull is built from a list of measured and predicted phases of these elements, in the same method. Most of those were relaxed by a learned potential and then loosely by DFT, which in a few left the potential's cell as it was.", "In our tests the cohesive energies of 22 transition metals missed by 0.4 eV per atom on average, and a compound carries its elements' errors in proportion.", "The states at the Fermi level are averaged over about 0.1 eV.", "A label such as Zr1 counts that element's sites, in the structure's order.", "The formation energy is relative to ω-Zr (lower in r²SCAN than its usual form), ferromagnetic fcc Co (lower in r²SCAN than its usual form) and fcc Pt.", "Our list of phases has no other structure of this formula, so none was compared.", "r²SCAN puts the magnetic metals Cr, Fe and Co too low in energy beside many of their compounds, so one that has been made can seem unstable, most of all where that element is among its competing phases. In our tests, the formation energies of CoSb, Co₂P, Zr₂Co, HfCo₂, FeGe, FeSi and Cr₃Si lay about 0.1 to 0.2 eV per atom above measured ones, but those of Pt's alloys with Cr or Fe (CrPt₃, FePt, FePt₃ and Fe₃Pt) lay about as far below."], "values": {"formation_energy_eV_per_atom": -0.472, "energy_above_hull_meV_per_atom": 98, "cohesive_energy_eV_per_atom": 5.99, "band_gap_eV": 0.0, "states_at_fermi_level_per_eV_per_atom": 0.97, "unenhanced_sommerfeld_coefficient_mJ_per_K2_per_mol_of_atoms": 2.28, "density_g_per_cm3": 8.81, "volume_Å3_per_atom": 19.66, "magnetic_order": "none", "formation_energy_with_spin_orbit_eV_per_atom": -0.47, "band_gap_with_spin_orbit_eV": 0.0, "states_at_fermi_level_with_spin_orbit_per_eV_per_atom": 0.97, "dimensions_of_bonding": 3, "is_polar": true, "nearest_neighbours_Å": {"Zr–Co": 2.51, "Zr–Pt": 2.73}, "neighbours": {"Zr1": "3 Pt (2 at 2.79 and 1 at 3.32 Å, the nearest two 75° apart), 10 Zr (4 at 3.30, 4 at 3.34 and 2 at 3.38 Å) and 2 Co at 3.32 Å", "Zr2": "2 Co at 2.64 Å, 3 Pt (1 at 2.79 and 2 at 2.81 Å) and 9 Zr at 3.24 to 3.73 Å", "Zr3": "3 Co (2 at 2.51 and 1 at 3.01 Å, the nearest two 85° apart), 1 Pt at 2.93 Å and 10 Zr at 3.24 to 3.38 Å", "Zr4": "2 Co at 2.65 Å, 2 Pt at 2.73 Å and 11 Zr at 3.30 to 3.73 Å [1 more Co at 3.67 Å]", "Co": "8 Zr (6 at 2.51 to 2.65 and 2 at 3.01 to 3.32 Å)", "Pt1": "7 Zr (4 at 2.73, 2 at 2.79 and 1 at 3.32 Å) and 2 Pt at 3.38 Å", "Pt2": "8 Zr (2 at 2.79, 4 at 2.81 and 2 at 2.93 Å)"}, "shortest_distances_of_other_pairs_Å": {"Co–Co": 3.38}, "lowest_mixture_of_other_formulas": [{"formula": "ZrCo", "space_group": "Pm-3m", "share_of_atoms": 0.364, "formation_energy_eV_per_atom": -0.318, "structure_is_from": "the Materials Project"}, {"formula": "Zr3Pt", "space_group": "I-42m", "share_of_atoms": 0.364, "formation_energy_eV_per_atom": -0.63, "structure_is_from": "our own calculations"}, {"formula": "Zr2Pt", "space_group": "I4/mcm", "share_of_atoms": 0.273, "formation_energy_eV_per_atom": -0.825, "structure_is_by_analogy": true}], "energy_above_that_mixture_meV_per_atom": 98}, "structure": {"cell": {"a": 3.378, "b": 13.994, "c": 9.147}, "sites": [["Zr", "2a", 0, 0, 0], ["Zr", "4d", 0, 0.124, 0.3983], ["Zr", "4d", 0, 0.3085, 0.6143], ["Zr", "4d", 0, 0.3705, 0.262], ["Co", "4d", 0, 0.2317, 0.9212], ["Pt", "2a", 0, 0, 0.6374], ["Pt", "2b", 0, 0.5, 0.7426]], "relaxed_in": "r²SCAN", "before_relaxation": {"source": "a calculated one from the Alexandria database", "space_group": "Imm2", "cell": {"a": 3.382, "b": 14.111, "c": 9.16}, "sites": [["Zr", "2a", 0, 0, 0], ["Zr", "4d", 0, 0.1233, 0.4068], ["Zr", "4d", 0, 0.3117, 0.6208], ["Zr", "4d", 0, 0.3673, 0.2657], ["Co", "4d", 0, 0.233, 0.9278], ["Pt", "2a", 0, 0, 0.6465], ["Pt", "2b", 0, 0.5, 0.7486]]}}, "notes_on_the_results": {"notes": ["No lower state came from starting with parallel or opposed spins."]}, "run_times": {"relaxation_and_ground_state": ["The learned potential PET-OMat, first guess at the structure, which DFT may not use (11 atoms): 8 s on 4 vCPUs (AMD EPYC).", "r²SCAN single point, 4 runs (11 atoms): from 49 s (216 k-points, light settings) to 2.2 min (432 k-points) on 4 vCPUs (Intel Xeon), summing to 5.3 min.", "r²SCAN single point, 8 runs (spin-polarised, light settings): from 11 s (11 atoms, 216 k-points) to 63 s (22 atoms, 144 k-points) on 16 vCPUs (AMD EPYC), summing to 4.7 min.", "r²SCAN relaxation (11 atoms, 192 k-points, 6 steps): 18 s on 16 vCPUs (AMD EPYC).", "r²SCAN single point with band energies (11 atoms, 216 k-points, bands at 204 k-points): 22 s on 16 vCPUs (AMD EPYC).", "r²SCAN single point with density of states (11 atoms, 135 k-points, 1,080-point k-mesh for the density of states): 18 s on 16 vCPUs (AMD EPYC).", "r²SCAN+SOC single point with density of states (11 atoms, 135 k-points, 1,080-point k-mesh for the density of states): 67 s on 16 vCPUs (AMD EPYC).", "Together these used 2.2 vCPU-hours."]}}